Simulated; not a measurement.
{"formula": "NaLi2CuS2", "space_group": "Ibam", "property": "band gap", "method": {"name": "HSE06, without phonons or spin–orbit coupling, but for the values that name the coupling", "program": "dft", "known_error": "In our tests on 80 compounds of Cu or Ag, HSE06 missed the measured gap by 0.35 eV on average, and was usually too narrow."}, "notes": ["Coordinates of k are in the reciprocal axes of the conventional cell."], "values": {"band_gap_eV": 3.47, "gap_type": "indirect", "valence_top_at": "zone-boundary point k = (0, 1, 0)", "conduction_bottom_at": "Γ", "least_direct_gap_eV": 3.53, "least_direct_gap_at": "zone-boundary point k = (0, 1, 0)", "band_gap_with_spin_orbit_eV": 3.46}, "structure": {"cell": {"a": 5.77, "b": 11.682, "c": 6.372}, "sites": [["Na", "4a", 0, 0, 0.25], ["Li", "8g", 0, 0.2619, 0.25], ["Cu", "4d", 0.5, 0, 0], ["S", "8j", 0.2446, 0.3587, 0]], "relaxed_in": "r²SCAN", "starting_structure": "a calculated one, made by putting other elements into a structure from the Materials Project or the Crystallography Open Database and relaxing it with the learned potential PET-OMat"}, "ground_state": {"method": "r²SCAN", "program": "dft", "energy_above_hull_meV_per_atom": 44, "band_gap_eV": 2.57, "magnetic_order": "none"}, "notes_on_the_results": {"notes": ["The gap with spin–orbit coupling is HSE06's, less the 0.01 eV that the coupling takes from the gap in r²SCAN on this structure."]}, "run_times": {"this_property": ["HSE06 single point with band energies (12 atoms, 48 k-points, bands at 4 k-points): 20 s on 16 vCPUs (Intel Xeon).", "r²SCAN+SOC single point with band energies (12 atoms, 48 k-points, with a search for the band edges over many further k-points): 11 s on 16 vCPUs (Intel Xeon).", "Together these used 8.3 vCPU-minutes.", "Of these, the runs added for a study of the band edges with spin–orbit coupling (methods run: r²SCAN+SOC) used 2.9 vCPU-minutes.", "A calculation may also rest on runs that weren't added for it."]}}